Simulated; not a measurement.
{"formula": "LaYAl2", "space_group": "Amm2", "property": "optical response and colour of a metal", "method": {"name": "r²SCAN", "program": "dft", "known_error": "In our tests on 21 metals, its reflectance near 633 nm missed the measured one by 4 percentage points in the median, but by 19 to 28 in copper, TiN and AuAl₂, and in an earlier test by 38 in VN."}, "notes": ["The spectrum is that of independent particles, without local fields or spin–orbit coupling. The free electrons' damping isn't calculated, but taken as 0.1 eV. The transitions between bands are smeared by 0.1 eV, and their lifetimes, which would smooth peaks and dips, are left out.", "A reflectance is a flat surface's at normal incidence, and the colour is that of its mirror reflection in daylight. They and ε are means over polarisations. The film is free-standing and has that mean ε, and the sunlight is AM1.5G. The sphere is far smaller than the wavelength, and a value for a range is a mean over photon energy. The dip is the lowest clear local minimum from 390 to 750 nm, and its place is only rough.", "These are the figures of the magnetic order that is given, and can change much with that order. The plasma energy and colour can be far off if the moments are false. r²SCAN misplaces the f levels of La, so the transitions from or to them are unreliable.", "The lowest plasmon is taken as the first energy at which ε₁ rises through zero with an ε₂ under 2, or under 5 if that zero is sharp. The strongest peak of energy loss can lie far higher. Over 8 eV ε₁ often grazes zero, so the plasmon can be many eV wide, and another zero could have counted. Its energy hasn't been tested against measurement."], "caution": "The crystal's structure or ground state is in some doubt; see the notes after the results.", "structure": {"cell": {"a": 4.276, "b": 4.548, "c": 11.48}, "sites": [["La", "2a", 0, 0, 0], ["Y", "2b", 0.5, 0, 0.2772], ["Al", "2a", 0, 0, 0.7135], ["Al", "2b", 0.5, 0, 0.5771]], "relaxed_in": "r²SCAN", "starting_structure": "a calculated one from the Alexandria database"}, "values": {"unscreened_plasma_energy_of_free_electrons_eV": 2.27, "least_unscreened_plasma_energy_over_polarisations_eV": 2.06, "polarisation_of_plasmon_and_onset": "along a", "lowest_plasmon_eV": 12.22, "interband_onset_eV": null, "reflectance_percent": {"450 nm": 51, "550 nm": 48, "633 nm": 49, "650 nm": 49}, "permittivity_at_633_nm": {"ε1": 1.7, "ε2": 16}, "dip_in_reflectance": {"wavelength_nm": 580, "reflectance_percent": 48}, "interband_ε2": {"0.5 eV": 37, "0.75 eV": 38, "1 eV": 31, "1.25 eV": 23, "1.5 eV": 19, "2 eV": 16, "3 eV": 10, "5 eV": 9.2}, "colour_CIELAB": {"L*": 75, "a*": 0, "b*": -3, "C*": 3}, "sunlight_absorbed_by_an_opaque_piece_percent": 47, "daylight_through_a_10_nm_film_percent": 28, "width_of_hyperbolic_range_eV": 0.0, "absorption_of_a_small_sphere_in_water_um2_per_um3": {"400 to 700 nm": 19, "700 to 1350 nm": 6.4}, "mean_interband_ε2_from_800_to_2500_nm": 30}, "ground_state": {"method": "r²SCAN", "program": "dft", "energy_above_hull_meV_per_atom": 49, "magnetic_order": "ferromagnetic", "kind_of_order_is_decided_in_this_method": false}, "notes_on_the_results": {"notes": ["The free electrons' plasma energy is 2.27 eV (2.6 along a, 2.1 along b and 2.1 along c). The plasmon is given for light polarised along a, where the crystal conducts best. That polarisation's ε₁ first rises through zero at 0.36 eV, but with an ε₂ of 55 that is too damped to count as a plasmon. The lowest zero that is sharp, or has little loss, is the plasmon at 12.22 eV.", "Up to 8 eV, the mean ε₂ of the transitions between bands has local peaks of 41 at 0.6 eV and 9.9 at 5.2 eV. For light polarised along a, the ε₂ of the transitions between bands is already over 1 at 0.3 eV, the lowest energy that is looked at, so no onset is given. A clear window, in which it stays under 1 just above the plasmon, is looked for only where the plasmon lies under 5 eV.", "At 633 nm, by axis, ε is 4.7 + 15i along a, 2.8 + 17i along b and −2.4 + 16i along c. Depending on the polarisation, it reflects 44% along a, 49% along b and 53% along c, a contrast of 9 points.", "Between 0.5 and 5 eV, a small sphere of it in water absorbs with its most prominent peak at 3.84 eV, where its cross-section for each volume is 51 μm² per μm³ and ε is −1.0 + 6.6i for the polarisation that absorbs most. The sphere's plasmon needs ε₁ near −3.5 and a small ε₂.", "From 0.67 eV to 1.57 eV, ε₁ is negative for one polarisation and positive for another, and that is the widest of several such stretches. But to count as hyperbolic it has to be larger in size than ε₂ in both, and no such range is 0.05 eV wide. Within that stretch it comes nearest at 0.96 eV, where ε is −6.8 + 31i along a, 2.9 + 31i along b and 12 + 39i along c.", "The remaining notes are on the crystal's structure and ground state.", "The crystal's relaxation moved far from the starting structure.", "The magnetic order is undecided, since the lowest states are too close to rank with confidence. DFT often gives a metal weak moments that the real one lacks, so this one's may not be real."]}, "run_times": {"this_property": ["r²SCAN single point with independent-particle optics (4 atoms, 1,944 k-points, 972-point k-mesh for the optics, 64 bands, k·p interpolation between the k-points, spin-polarised): 90 s on 16 vCPUs (Intel Xeon)."]}}